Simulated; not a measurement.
{"formula": "Ba2Ag3ZnGa4", "space_group": "P-4m2", "property": "orbital make-up of the electronic states", "method": {"name": "r²SCAN, with Löwdin's projections of the states", "program": "our DFT code", "known_error": "In our tests on 61 crystals, our DFT code and VASP agreed within 0.05 eV on a centre and 1 point on a share nine times in ten, but another choice of orbitals often changes a share by 10 to 60% of itself, and typically moves a centre by 0.1 eV, or by 0.3 for an early metal's d and 0.7 for a metal's p."}, "notes": ["Our DFT code projects the states on free atoms' orbitals, made orthogonal by Löwdin's method, and our own script averages over energy, so counts and shares are approximate.", "A shell's centre is the mean energy of the middle 80% of its filled states, over all its element's atoms, and its marks are the means around their 10% and 90% points. Its count includes its share of the bonds, so a formally empty shell has one too.", "In our tests against measurement (in arXiv:1505.05245 and arXiv:2007.11150), r²SCAN put the d states of Zn and Cd 1.6 to 3.2 eV too high.", "Energies are from the Fermi level, and states are counted down to −12 eV, or −17 for Ba 5p, Zn 3d, Ga 4s and Ga 4p. A shell may have gaps between its marks, so its centre is a mean and needn't be a level. Weight in a distant band can pull a mark far out, and the centre too.", "Densities of states are of both spins, and are converged to about 5%, except beside narrow peaks and in dips. Those at the Fermi level are averaged over about 0.1 eV, so beside a steep edge they take in its tail.", "The rest of the states lies in shells that aren't named, such as most elements' outer s, or in no orbital, as between the atoms. Most metals' empty p shells aren't projected on, so their neighbours' counts and shares take in part of that weight.", "The empty d shell of Ba is projected on for the shares, and not for the counts.", "The d shell of Ba is wide enough to take in part of the neighbours' states, so its weight at the Fermi level can be too high.", "These states are calculated without spin–orbit coupling, which would split Ba 5p."], "structure": {"cell": {"a": 4.62, "c": 10.847}, "sites": [["Ba", "2g", 0, 0.5, 0.2493], ["Ag", "1a", 0, 0, 0], ["Ag", "2g", 0, 0.5, 0.6283], ["Zn", "1b", 0.5, 0.5, 0], ["Ga", "1c", 0.5, 0.5, 0.5], ["Ga", "1d", 0, 0, 0.5], ["Ga", "2g", 0, 0.5, 0.8799]], "relaxed_in": "r²SCAN", "starting_structure": "a calculated one from the Alexandria database"}, "values": {"filled_shells": {"Ba 5p": {"electrons_per_atom": 6.0, "centre_eV": -13.51, "lower_mark_eV": -13.6, "upper_mark_eV": -12.8}, "Ag 4d": {"electrons_per_atom": 9.7, "centre_eV": -5.14, "lower_mark_eV": -5.8, "upper_mark_eV": -4.3}, "Zn 3d": {"electrons_per_atom": 10.0, "centre_eV": -7.3, "lower_mark_eV": -7.7, "upper_mark_eV": -6.9}, "Ga 4s": {"electrons_per_atom": 1.5, "centre_eV": -5.96, "lower_mark_eV": -8.0, "upper_mark_eV": -1.9}, "Ga 4p": {"electrons_per_atom": 2.6, "centre_eV": -2.16, "lower_mark_eV": -6.5, "upper_mark_eV": -0.2}}, "states_at_the_fermi_level_per_eV_per_atom": 0.58, "mean_states_per_eV_per_atom_in_ranges_from_the_fermi_level": {"−1.5 to 0 eV": 0.48, "−0.3 to 0 eV": 0.58, "0 to 0.3 eV": 0.52, "0 to 1.5 eV": 0.41}, "shares_at_the_fermi_level_percent": {"Ga 4p": 58, "Ba 5d": 26, "Ag 4d": 4, "Ga 4s": 3, "the rest": 9}, "states_at_the_fermi_level_per_eV_per_atom_of_its_element": {"Ba 5d": 0.74, "Ag 4d": 0.077, "Zn 3d": 0.015, "Ga 4s": 0.047, "Ga 4p": 0.84}}, "ground_state": {"method": "r²SCAN", "program": "our DFT code", "energy_above_hull_meV_per_atom": 63, "magnetic_order": "none"}, "notes_on_the_results": {"notes": ["Within 1.5 eV of the Fermi level the density of states, per eV and atom and averaged over about 0.1 eV, is highest (0.65) at −0.40 eV. It stays above half of that from −1.58 to +1.28 eV, which reaches beyond those 1.5 eV. Within 1.5 eV of the Fermi level it is lowest (0.21) at the upper end of that range."]}, "run_times": {"this_property": ["Our DFT code, r²SCAN single point with density of states, 2 runs (10 atoms, 256 k-points, 1,176-point k-mesh for the density of states): 36 to 42 s each on 16 vCPUs (AMD EPYC).", "Of these, the runs added for the analysis of the shells (methods run: r²SCAN) used 9.6 vCPU-minutes.", "Of these, the runs added for the analysis of the Fermi level (methods run: r²SCAN) used 11 vCPU-minutes.", "A calculation may also rest on runs that weren't added for it."]}}